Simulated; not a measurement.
{"formula": "C16H8N4", "space_group": "P2_1/c", "property": "orbital make-up of the electronic states", "method": {"name": "r²SCAN+rVV10, with Löwdin's projections of the states", "program": "our DFT code", "known_error": "In our tests on 61 crystals, our DFT code and VASP agreed within 0.05 eV on a centre and 1 point on a share nine times in ten, but another choice of orbitals often changes a share by 10 to 60% of itself, and typically moves a centre by 0.1 eV, or by 0.3 for an early metal's d and 0.7 for a metal's p."}, "notes": ["Our DFT code projects the states on free atoms' orbitals, made orthogonal by Löwdin's method, and our own script averages over energy, so counts and shares are approximate.", "A shell's centre is the mean energy of the middle 80% of its filled states, over all its element's atoms, and its marks are the means around their 10% and 90% points. Its count includes its share of the bonds, so a formally empty shell has one too.", "What a shell has below the lowest energy that is counted, as in the 2s bands of N, O and F, is left out, so its count can be short.", "Energies are from the valence-band top, and states are counted down to −12 eV. A shell may have gaps between its marks, so its centre is a mean and needn't be a level. Weight in a distant band can pull a mark far out, and the centre too.", "The shares of the highest filled and the lowest empty state are means over any states that are degenerate with them. Those within 0.3 eV can differ, since a flatter band nearby can outweigh that state.", "The rest of the states lies in shells that aren't named, such as most elements' outer s, or in no orbital, as between the atoms."], "caution": "The crystal's structure or ground state is in some doubt; see the notes after the results.", "values": {"filled_shells": {"C 2p": {"electrons_per_atom": 2.7, "centre_eV": -4.89, "lower_mark_eV": -9.4, "upper_mark_eV": -0.8}, "H 1s": {"electrons_per_atom": 0.7, "centre_eV": -5.54, "lower_mark_eV": -9.6, "upper_mark_eV": -3.3}, "N 2p": {"electrons_per_atom": 3.5, "centre_eV": -4.02, "lower_mark_eV": -9.5, "upper_mark_eV": -0.6}}, "shares_within_0.3_eV_of_the_valence_band_top_percent": {"C 2p": 86, "N 2p": 11, "the rest": 2}, "shares_within_0.3_eV_of_the_conduction_band_bottom_percent": {"N 2p": 54, "C 2p": 43, "the rest": 3}, "shares_of_the_highest_filled_state_percent": {"C 2p": 94, "N 2p": 5}, "shares_of_the_lowest_empty_state_percent": {"N 2p": 52, "C 2p": 45, "the rest": 3}}, "structure": {"cell": {"a": 4.571, "b": 14.278, "c": 8.563, "beta": 88.64}, "sites": [["C", "4e", 0.0198, 0.2279, 0.2703], ["C", "4e", 0.0456, 0.0565, 0.2629], ["C", "4e", 0.1399, 0.1446, 0.3271], ["C", "4e", 0.1674, 0.5569, 0.3528], ["C", "4e", 0.186, 0.7257, 0.3442], ["C", "4e", 0.2803, 0.6402, 0.406], ["C", "4e", 0.3512, 0.5188, 0.9158], ["C", "4e", 0.4427, 0.0693, 0.4809], ["H", "4e", 0.0937, 0.2062, 0.8182], ["H", "4e", 0.2358, 0.0101, 0.8991], ["H", "4e", 0.2776, 0.7099, 0.8876], ["H", "4e", 0.4422, 0.6408, 0.4966], ["N", "4e", 0.1566, 0.5291, 0.8097], ["N", "4e", 0.3463, 0.1509, 0.4421]], "relaxed_in": "r²SCAN+rVV10", "starting_structure": "a measured one from the Crystallography Open Database"}, "ground_state": {"method": "r²SCAN+rVV10", "program": "our DFT code", "energy_above_hull_meV_per_atom": 304, "magnetic_order": "none"}, "notes_on_the_results": {"notes": ["The remaining notes are on the crystal's structure and ground state.", "Its volume ends 6% smaller than in the measured structure from which it began. The calculation leaves out thermal and zero-point expansion.", "In our tests on crystals of molecules, so narrow a gap in r²SCAN+rVV10 was typically 25 to 40% narrower than HSE06's, which may itself be too narrow."]}, "run_times": {"this_property": ["Our DFT code, r²SCAN+rVV10 single point with density of states (56 atoms, 54 k-points, 336-point k-mesh for the density of states): 1.9 min on 16 vCPUs (Intel Xeon)."]}}